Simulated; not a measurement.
{"formula": "YbBi2O4Br", "space_group": "P4/mmm", "property": "orbital make-up of the electronic states", "method": {"name": "r²SCAN, with Löwdin's projections of the states", "program": "our DFT code", "known_error": "In our tests on 61 crystals, our DFT code and VASP agreed within 0.05 eV on a centre and 1 point on a share nine times in ten, but another choice of orbitals often changes a share by 10 to 60% of itself, and typically moves a centre by 0.1 eV, or by 0.3 for an early metal's d and 0.7 for a metal's p."}, "notes": ["Our DFT code projects the states on free atoms' orbitals, made orthogonal by Löwdin's method, and our own script averages over energy, so counts and shares are approximate.", "A shell's centre is the mean energy of the middle 80% of its filled states, over all its element's atoms, and its marks are the means around their 10% and 90% points. Its count includes its share of the bonds, so a formally empty shell has one too.", "What a shell has below the lowest energy that is counted, as in the 2s bands of N, O and F, is left out, so its count can be short.", "Energies are from the valence-band top, and states are counted down to −12 eV, or −17 for Bi 6s. A shell may have gaps between its marks, so its centre is a mean and needn't be a level. Weight in a distant band can pull a mark far out, and the centre too.", "The shares of the highest filled and the lowest empty state are means over any states that are degenerate with them. Those within 0.3 eV can differ, since a flatter band nearby can outweigh that state.", "The rest of the states lies in shells that aren't named, such as most elements' outer s, or in no orbital, as between the atoms. Most metals' empty p shells aren't projected on, so their neighbours' counts and shares take in part of that weight.", "The d shell of Yb is wide enough to take in part of the neighbours' states, so its weight in the filled states can be too high.", "These states are calculated without spin–orbit coupling, which would split Bi 6p, Br 4p and Yb 4f.", "The remaining notes are on the crystal's structure and ground state.", "r²SCAN binds trivalent Yb too weakly, by about 0.6 eV for each Yb atom beyond its usual error, and divalent YbCl₂ by 0.4, in our tests against measurement. It also puts Yb's filled 4f levels too high, which narrows the gap of a compound of divalent Yb or closes it.", "Beside the open 4f shell of trivalent Ce, Eu or Yb, the gap in r²SCAN usually opens at the 4f levels, and was 4 to 8 times too narrow in our tests on five oxides.", "r²SCAN can choose the wrong magnetic order, or give one to a crystal that really has none."], "values": {"filled_shells": {"Yb 5d": {"electrons_per_atom": 1.1, "centre_eV": -3.36, "lower_mark_eV": -7.0, "upper_mark_eV": -1.4}, "Yb 4f": {"electrons_per_atom": 13.1, "centre_eV": -1.35, "lower_mark_eV": -2.3, "upper_mark_eV": -0.3}, "Bi 6s": {"electrons_per_atom": 1.7, "centre_eV": -8.32, "lower_mark_eV": -10.1, "upper_mark_eV": -1.4}, "Bi 6p": {"electrons_per_atom": 1.4, "centre_eV": -3.57, "lower_mark_eV": -4.8, "upper_mark_eV": -1.3}, "O 2p": {"electrons_per_atom": 5.0, "centre_eV": -2.58, "lower_mark_eV": -5.0, "upper_mark_eV": -0.9}, "Br 4p": {"electrons_per_atom": 5.5, "centre_eV": -1.83, "lower_mark_eV": -3.6, "upper_mark_eV": -0.9}}, "shares_within_0.3_eV_of_the_valence_band_top_percent": {"Yb 4f": 52, "O 2p": 32, "Br 4p": 7, "Bi 6s": 5, "Bi 6p": 3, "the rest": 1}, "shares_within_0.3_eV_of_the_conduction_band_bottom_percent": {"Yb 4f": 88, "O 2p": 10, "Bi 6p": 1, "the rest": 1}, "shares_of_the_highest_filled_state_percent": {"O 2p": 43, "Yb 4f": 36, "Br 4p": 10, "Bi 6s": 6, "Bi 6p": 3, "the rest": 2}, "shares_of_the_lowest_empty_state_percent": {"Yb 4f": 91, "O 2p": 6, "Bi 6p": 1, "the rest": 1}}, "structure": {"cell": {"a": 3.853, "c": 9.241}, "sites": [["Yb", "1a", 0, 0, 0], ["Bi", "2h", 0.5, 0.5, 0.2667], ["O", "4i", 0, 0.5, 0.1462], ["Br", "1b", 0, 0, 0.5]], "relaxed_in": "r²SCAN", "starting_structure": "a measured one from the Crystallography Open Database"}, "ground_state": {"method": "r²SCAN", "program": "our DFT code", "energy_above_hull_meV_per_atom": 0, "magnetic_order": "antiferromagnetic"}, "run_times": {"this_property": ["Our DFT code, r²SCAN single point with density of states (16 atoms, 128 k-points, 720-point k-mesh for the density of states, spin-polarised): 38 s on 16 vCPUs (AMD EPYC)."]}}